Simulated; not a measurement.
{"formula": "NbW3S8", "space_group": "Pmm2", "property": "plasma frequency and Fermi velocity", "method": {"name": "r²SCAN+rVV10", "program": "The DFT code and BoltzTraP2 26.3.1", "known_error": "In our tests on 28 metals, its plasma frequencies missed the measured ones by 13% in the median and were mostly too high, most of all in the magnets Fe and FeSn, at 1.7 and 2.6 times the measured."}, "notes": ["BoltzTraP2 interpolated the bands from 429 irreducible k-points. The sums over the Fermi surface are at 300 K, without spin–orbit coupling. The plasma frequency is Drude's, unscreened. All electrons are taken to have one mean free path λ, which isn't calculated. Correlations that make electrons heavier are left out."], "values": {"plasma_frequency_eV": 1.68, "rms_fermi_velocity_1e5_m_per_s": 3.14, "resistivity_times_mean_free_path_1e-16_ohm_m2": 55.0, "lowest_plasma_frequency_eV": 0.94, "highest_plasma_frequency_eV": 2.23, "resistivity_times_mean_free_path_along_best_axis_1e-16_ohm_m2": 30.5, "resistivity_times_mean_free_path_along_worst_axis_1e-16_ohm_m2": 217}, "structure": {"cell": {"a": 3.214, "b": 12.32, "c": 5.574}, "sites": [["Nb", "1a", 0, 0, 0], ["W", "1b", 0, 0.5, 0.3382], ["W", "1c", 0.5, 0, 0.5094], ["W", "1d", 0.5, 0.5, 0.8382], ["S", "2g", 0, 0.1253, 0.3434], ["S", "2g", 0, 0.3746, 0.0049], ["S", "2h", 0.5, 0.1285, 0.8336], ["S", "2h", 0.5, 0.3746, 0.5049]], "relaxed_in": "r²SCAN+rVV10", "starting_structure": "a calculated one from the Materials Project"}, "ground_state": {"method": "r²SCAN+rVV10", "program": "dft", "energy_above_hull_meV_per_atom": 12, "magnetic_order": "none"}, "notes_on_the_results": {"notes": ["The plasma frequency is 2.23 eV along c, 1.63 along a and 0.94 along b, with a root mean square of 1.68. On their own k-mesh, these sums have 0.20 states per eV and atom at the Fermi level.", "The resistivity times λ is 30.5 × 10⁻¹⁶ Ω m² along c, 58.0 along a and 217 along b, with a harmonic mean of 55.0.", "The remaining notes are on the crystal's structure and ground state.", "The ground state's Fermi level lies about 0.9 eV below a gap of about 0.5 eV, with 1 hole between them for every 12 atoms."]}, "run_times": {"this_property": ["r²SCAN+rVV10 single point with band energies, 5 runs (12 atoms, 216 k-points): from 12 s (bands at 72 k-points) to 28 s (bands at 320 k-points) on 16 vCPUs (AMD EPYC), summing to 1.7 min.", "BoltzTraP2, band interpolation and Boltzmann transport, 3 runs (12 atoms, 3 bands): from 2 s (72 irreducible k-points) to 3 s (429 irreducible k-points) on 4 vCPUs (AMD EPYC), summing to 7 s.", "Together these used 27 vCPU-minutes."]}}